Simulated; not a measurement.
{"material": "Si₀.₀₆₂₅Ge₀.₈₇₅Sn₀.₀₆₂₅/Si₀.₇₅Ge₀.₂₅ on Si₀.₇₅Ge₀.₂₅(001)", "family": "junctions of silicon, germanium and tin", "design": {"substrate": "Si0.75Ge0.25", "face": "001", "first": "Si0.0625Ge0.875Sn0.0625", "second": "Si0.75Ge0.25"}, "junction": "Si₀.₀₆₂₅Ge₀.₈₇₅Sn₀.₀₆₂₅/Si₀.₇₅Ge₀.₂₅ on Si₀.₇₅Ge₀.₂₅(001)", "substrate": "Si0.75Ge0.25", "face": "001", "method": "VASP. Each layer is strained to the substrate's lattice and relaxed in r²SCAN+rVV10. Its band edges are HSE06's, plus the shift that spin–orbit coupling gives the valence edge in r²SCAN. A superlattice of the two, relaxed in r²SCAN, lines them up. An alloy's conduction edge is the centre of its lowest unfolded valley. Its valence edge comes from the centre of its cell's three top levels, split again by the standard three-band formula, with its parents' calculated splitting under this strain and the cell's own strength of spin–orbit coupling.", "check_against_measurements": {"summary": "Against 19 measured junctions on (001), the barrier for holes missed by 0.10 eV on average, which passed narrowly. Most were measured by only one laboratory each, 17 have pure silicon as one side, and only three differ in tin, by up to 10%. The four barriers for electrons all join silicon to alloys with at most 35% germanium, so those in germanium-rich or tin alloys are unchecked, as are junctions of germanium with its tin alloys, the (110) face and the gaps.", "properties": {"barrier for holes": {"bar": "met", "least_change_taken_as_resolved": "0.2 eV"}, "barrier for electrons": {"bar": "missed, with only four measured junctions against the six needed, though those were 0.05 eV off on average", "least_change_taken_as_resolved": "0.2 eV"}}}, "limits": "The atoms are at rest and the interfaces abrupt. Each layer is taken as coherent and uniform, whether or not it could be grown so. This method's gaps are mostly too small, by up to about 0.3 eV in cubic III–V compounds, 0.5 in cubic II–VI ones and 0.9 in ZnO, so it can close a narrow gap that is really open. Against the centre of the top levels in cells of 256 atoms, in r²SCAN without spin–orbit coupling, an alloy's valence edge was mostly within 0.04 eV, but up to 0.12 too low in alloys of very unlike anions, whose highest, partly localised level lay up to 0.18 above it. The small cell also mixes the valleys, so the conduction edge can lie 0.3 eV above the cell's lowest level, and is then uncertain by about 0.1.", "definition": "A barrier is the step in energy that a carrier meets in passing from the first layer into the second, as the mean of the superlattice's two interfaces. For electrons it is the second layer's conduction edge less the first's, and for holes the first layer's valence edge less the second's.", "barriers_eV": {"HSE06": {"electrons": -0.27, "holes": 0.784}, "HSE06 with spin–orbit coupling": {"electrons": -0.27, "holes": 0.841}}, "alignment_as_calculated": "of type II, with electrons in the second layer and holes in the first, whose edges lie 0.18 eV apart (within the method's error of touching)", "first_layer": {"material": "Si0.0625Ge0.875Sn0.0625", "cell": "one special quasirandom structure of 32 atoms", "unstrained_a_by_Vegards_law_A": 5.692, "mean_strain_in_plane_percent": -3.62, "strain_along_growth_axis_percent": 2.7, "mean_tensile_stress_in_plane_GPa": -5.8, "mean_bond_lengths_A": {"Ge–Ge": 2.418, "Ge–Sn": 2.548, "Si–Ge": 2.383, "Si–Sn": 2.515}, "band_gap_eV": {"HSE06": 0.546, "HSE06 with spin–orbit coupling": 0.45}, "HSE06_valleys_above_conduction_edge_eV": {"Δ": [0.0, 0.0, 0.59], "L": [0.12, 0.1, 0.08, 0.1], "X": [0.16, 0.15, 0.7], "Γ": [0.5]}, "splitting_of_top_two_valence_bands_from_its_parents_under_this_strain_eV": 0.155, "small_cells_own_highest_level_above_the_valence_edge_eV": 0.022, "structure_before_relaxing": {"cell_A": [[7.758, 0.0, 0.0], [0.0, 7.758, 0.0], [0.0, 0.0, 11.785]], "symbols": ["Ge", "Ge", "Si", "Ge", "Ge", "Ge", "Sn", "Ge", "Ge", "Sn", "Ge", "Ge", "Ge", "Ge", "Ge", "Ge", "Si", "Ge", "Ge", "Ge", "Ge", "Ge", "Ge", "Ge", "Ge", "Ge", "Ge", "Ge", "Ge", "Ge", "Ge", "Ge"], "positions_A": [[0.0, 0.0, 0.737], [1.94, 0.0, 2.21], [1.94, 1.94, 3.683], [0.0, 1.94, 5.156], [0.0, 0.0, 6.629], [1.94, 0.0, 8.102], [1.94, 1.94, 9.576], [0.0, 1.94, 11.049], [0.0, 3.879, 0.737], [1.94, 3.879, 2.21], [1.94, 5.819, 3.683], [0.0, 5.819, 5.156], [0.0, 3.879, 6.629], [1.94, 3.879, 8.102], [1.94, 5.819, 9.576], [0.0, 5.819, 11.049], [3.879, 0.0, 0.737], [5.819, 0.0, 2.21], [5.819, 1.94, 3.683], [3.879, 1.94, 5.156], [3.879, 0.0, 6.629], [5.819, 0.0, 8.102], [5.819, 1.94, 9.576], [3.879, 1.94, 11.049], [3.879, 3.879, 0.737], [5.819, 3.879, 2.21], [5.819, 5.819, 3.683], [3.879, 5.819, 5.156], [3.879, 3.879, 6.629], [5.819, 3.879, 8.102], [5.819, 5.819, 9.576], [3.879, 5.819, 11.049]]}, "structure_after_relaxing": {"cell_A": [[7.758, 0.0, 0.0], [0.0, 7.758, 0.0], [0.0, 0.0, 11.692]], "symbols": ["Ge", "Ge", "Si", "Ge", "Ge", "Ge", "Sn", "Ge", "Ge", "Sn", "Ge", "Ge", "Ge", "Ge", "Ge", "Ge", "Si", "Ge", "Ge", "Ge", "Ge", "Ge", "Ge", "Ge", "Ge", "Ge", "Ge", "Ge", "Ge", "Ge", "Ge", "Ge"], "positions_A": [[-0.006, -0.014, 0.767], [1.969, 0.024, 2.207], [1.944, 1.846, 3.732], [0.006, 1.917, 5.108], [-0.035, -0.011, 6.571], [1.94, -0.078, 7.95], [1.946, 1.938, 9.505], [-0.096, 1.923, 11.021], [-0.092, 3.901, 0.677], [1.938, 3.854, 2.219], [1.943, 5.906, 3.734], [-0.036, 5.836, 5.113], [-0.017, 3.886, 6.549], [1.944, 3.962, 7.959], [1.945, 5.827, 9.487], [-0.008, 5.842, 10.934], [3.889, -0.015, 0.767], [5.793, -0.019, 2.19], [5.816, 1.935, 3.637], [3.874, 1.922, 5.112], [3.914, -0.01, 6.568], [5.818, 0.005, 8.041], [5.812, 1.919, 9.498], [3.975, 1.892, 11.048], [3.967, 3.898, 0.677], [5.817, 3.897, 2.201], [5.816, 5.821, 3.641], [3.917, 5.832, 5.117], [3.896, 3.887, 6.547], [5.814, 3.872, 8.045], [5.813, 5.838, 9.484], [3.886, 5.867, 10.96]]}}, "second_layer": {"material": "Si0.75Ge0.25", "cell": "one special quasirandom structure of 32 atoms", "unstrained_a_by_Vegards_law_A": 5.486, "mean_strain_in_plane_percent": 0.0, "strain_along_growth_axis_percent": -0.18, "mean_tensile_stress_in_plane_GPa": 0.2, "mean_bond_lengths_A": {"Ge–Ge": 2.429, "Si–Ge": 2.39, "Si–Si": 2.358}, "band_gap_eV": {"HSE06": 1.059, "HSE06 with spin–orbit coupling": 1.02}, "HSE06_valleys_above_conduction_edge_eV": {"Δ": [0.03, 0.04, 0.0], "X": [0.12, 0.16, 0.09], "L": [0.78, 0.79, 0.78, 0.79], "Γ": [2.09]}, "splitting_of_top_two_valence_bands_from_its_parents_under_this_strain_eV": 0.0, "small_cells_own_highest_level_above_the_valence_edge_eV": 0.005, "structure_before_relaxing": {"cell_A": [[7.758, 0.0, 0.0], [0.0, 7.758, 0.0], [0.0, 0.0, 10.972]], "symbols": ["Si", "Si", "Si", "Ge", "Ge", "Si", "Si", "Si", "Si", "Si", "Si", "Si", "Ge", "Si", "Ge", "Si", "Si", "Si", "Si", "Si", "Ge", "Si", "Si", "Si", "Si", "Ge", "Ge", "Si", "Si", "Ge", "Si", "Si"], "positions_A": [[0.0, 0.0, 0.686], [1.94, 0.0, 2.057], [1.94, 1.94, 3.429], [0.0, 1.94, 4.8], [0.0, 0.0, 6.172], [1.94, 0.0, 7.543], [1.94, 1.94, 8.915], [0.0, 1.94, 10.286], [0.0, 3.879, 0.686], [1.94, 3.879, 2.057], [1.94, 5.819, 3.429], [0.0, 5.819, 4.8], [0.0, 3.879, 6.172], [1.94, 3.879, 7.543], [1.94, 5.819, 8.915], [0.0, 5.819, 10.286], [3.879, 0.0, 0.686], [5.819, 0.0, 2.057], [5.819, 1.94, 3.429], [3.879, 1.94, 4.8], [3.879, 0.0, 6.172], [5.819, 0.0, 7.543], [5.819, 1.94, 8.915], [3.879, 1.94, 10.286], [3.879, 3.879, 0.686], [5.819, 3.879, 2.057], [5.819, 5.819, 3.429], [3.879, 5.819, 4.8], [3.879, 3.879, 6.172], [5.819, 3.879, 7.543], [5.819, 5.819, 8.915], [3.879, 5.819, 10.286]]}, "structure_after_relaxing": {"cell_A": [[7.758, 0.0, 0.0], [0.0, 7.758, 0.0], [0.0, 0.0, 10.953]], "symbols": ["Si", "Si", "Si", "Ge", "Ge", "Si", "Si", "Si", "Si", "Si", "Si", "Si", "Ge", "Si", "Ge", "Si", "Si", "Si", "Si", "Si", "Ge", "Si", "Si", "Si", "Si", "Ge", "Ge", "Si", "Si", "Ge", "Si", "Si"], "positions_A": [[0.004, 0.008, 0.691], [1.947, -0.003, 2.044], [1.967, 1.939, 3.381], [0.002, 1.931, 4.744], [0.004, -0.018, 6.189], [1.944, 0.024, 7.559], [1.944, 1.939, 8.907], [0.011, 1.937, 10.267], [0.024, 3.873, 0.664], [1.943, 3.882, 2.037], [1.944, 5.82, 3.403], [0.031, 5.826, 4.774], [0.025, 3.896, 6.16], [1.967, 3.855, 7.538], [1.947, 5.819, 8.914], [-0.016, 5.822, 10.293], [3.875, 0.003, 0.685], [5.811, 0.023, 2.03], [5.79, 1.919, 3.407], [3.874, 1.955, 4.767], [3.875, 0.006, 6.167], [5.814, -0.003, 7.576], [5.816, 1.92, 8.933], [3.87, 1.933, 10.272], [3.856, 3.877, 0.659], [5.816, 3.854, 2.023], [5.815, 5.84, 3.431], [3.848, 5.802, 4.793], [3.855, 3.872, 6.14], [5.789, 3.883, 7.554], [5.812, 5.839, 8.94], [3.896, 5.826, 10.298]]}}, "superlattice_before_relaxing": {"cell_A": [[7.758, 0.0, 0.0], [0.0, 7.758, 0.0], [0.0, 0.0, 33.966]], "symbols": ["Ge", "Ge", "Si", "Ge", "Ge", "Ge", "Sn", "Ge", "Ge", "Sn", "Ge", "Ge", "Ge", "Ge", "Ge", "Ge", "Si", "Ge", "Ge", "Ge", "Ge", "Ge", "Ge", "Ge", "Ge", "Ge", "Ge", "Ge", "Ge", "Ge", "Ge", "Ge", "Ge", "Ge", "Si", "Ge", "Ge", "Sn", "Ge", "Ge", "Si", "Ge", "Ge", "Ge", "Ge", "Ge", "Ge", "Ge", "Si", "Si", "Si", "Ge", "Ge", "Si", "Si", "Si", "Si", "Si", "Si", "Si", "Ge", "Si", "Ge", "Si", "Si", "Si", "Si", "Si", "Ge", "Si", "Si", "Si", "Si", "Ge", "Ge", "Si", "Si", "Ge", "Si", "Si", "Si", "Si", "Si", "Ge", "Si", "Si", "Si", "Si", "Si", "Si", "Si", "Si", "Si", "Ge", "Ge", "Si"], "positions_A": [[7.752, 7.745, 0.767], [1.969, 0.024, 2.207], [1.944, 1.846, 3.732], [0.006, 1.917, 5.108], [7.723, 7.748, 6.571], [1.94, 7.68, 7.95], [1.946, 1.938, 9.505], [7.663, 1.923, 11.021], [7.667, 3.901, 0.677], [1.938, 3.854, 2.219], [1.943, 5.906, 3.734], [7.722, 5.836, 5.113], [7.742, 3.886, 6.549], [1.944, 3.962, 7.959], [1.945, 5.827, 9.487], [7.75, 5.842, 10.934], [3.889, 7.744, 0.767], [5.793, 7.74, 2.19], [5.816, 1.935, 3.637], [3.874, 1.922, 5.112], [3.914, 7.748, 6.568], [5.818, 0.005, 8.041], [5.812, 1.919, 9.498], [3.975, 1.892, 11.048], [3.967, 3.898, 0.677], [5.817, 3.897, 2.201], [5.816, 5.821, 3.641], [3.917, 5.832, 5.117], [3.896, 3.887, 6.547], [5.814, 3.872, 8.045], [5.813, 5.838, 9.484], [3.886, 5.867, 10.96], [7.752, 7.745, 12.458], [1.969, 0.024, 13.899], [1.944, 1.846, 15.424], [0.006, 1.917, 16.799], [7.667, 3.901, 12.368], [1.938, 3.854, 13.911], [1.943, 5.906, 15.425], [7.722, 5.836, 16.804], [3.889, 7.744, 12.459], [5.793, 7.74, 13.881], [5.816, 1.935, 15.328], [3.874, 1.922, 16.804], [3.967, 3.898, 12.369], [5.817, 3.897, 13.892], [5.816, 5.821, 15.333], [3.917, 5.832, 16.808], [0.004, 0.008, 18.228], [1.947, 7.756, 19.581], [1.967, 1.939, 20.918], [0.002, 1.931, 22.282], [0.004, 7.74, 23.727], [1.944, 0.024, 25.097], [1.944, 1.939, 26.445], [0.011, 1.937, 27.805], [0.024, 3.873, 18.202], [1.943, 3.882, 19.574], [1.944, 5.82, 20.941], [0.031, 5.826, 22.312], [0.025, 3.896, 23.698], [1.967, 3.855, 25.075], [1.947, 5.819, 26.451], [7.742, 5.822, 27.831], [3.875, 0.003, 18.223], [5.811, 0.023, 19.568], [5.79, 1.919, 20.944], [3.874, 1.955, 22.304], [3.875, 0.006, 23.705], [5.814, 7.755, 25.113], [5.816, 1.92, 26.47], [3.87, 1.933, 27.81], [3.856, 3.877, 18.197], [5.816, 3.854, 19.56], [5.815, 5.84, 20.968], [3.848, 5.802, 22.331], [3.855, 3.872, 23.677], [5.789, 3.883, 25.092], [5.812, 5.839, 26.478], [3.896, 5.826, 27.835], [0.004, 0.008, 29.181], [1.947, 7.756, 30.534], [1.967, 1.939, 31.871], [0.002, 1.931, 33.234], [0.024, 3.873, 29.154], [1.943, 3.882, 30.527], [1.944, 5.82, 31.893], [0.031, 5.826, 33.264], [3.875, 0.003, 29.175], [5.811, 0.023, 30.52], [5.79, 1.919, 31.897], [3.874, 1.955, 33.257], [3.856, 3.877, 29.149], [5.816, 3.854, 30.513], [5.815, 5.84, 31.921], [3.848, 5.802, 33.283]]}, "superlattice_after_relaxing": {"cell_A": [[7.758, 0.0, 0.0], [0.0, 7.758, 0.0], [0.0, 0.0, 33.966]], "symbols": ["Ge", "Ge", "Si", "Ge", "Ge", "Ge", "Sn", "Ge", "Ge", "Sn", "Ge", "Ge", "Ge", "Ge", "Ge", "Ge", "Si", "Ge", "Ge", "Ge", "Ge", "Ge", "Ge", "Ge", "Ge", "Ge", "Ge", "Ge", "Ge", "Ge", "Ge", "Ge", "Ge", "Ge", "Si", "Ge", "Ge", "Sn", "Ge", "Ge", "Si", "Ge", "Ge", "Ge", "Ge", "Ge", "Ge", "Ge", "Si", "Si", "Si", "Ge", "Ge", "Si", "Si", "Si", "Si", "Si", "Si", "Si", "Ge", "Si", "Ge", "Si", "Si", "Si", "Si", "Si", "Ge", "Si", "Si", "Si", "Si", "Ge", "Ge", "Si", "Si", "Ge", "Si", "Si", "Si", "Si", "Si", "Ge", "Si", "Si", "Si", "Si", "Si", "Si", "Si", "Si", "Si", "Ge", "Ge", "Si"], "positions_A": [[7.784, 7.745, 0.758], [1.975, 0.03, 2.219], [1.946, 1.849, 3.736], [0.002, 1.919, 5.098], [7.719, 7.743, 6.555], [1.94, 7.68, 7.939], [1.947, 1.938, 9.504], [7.66, 1.925, 11.025], [7.691, 3.897, 0.65], [1.945, 3.851, 2.217], [1.951, 5.904, 3.729], [7.71, 5.835, 5.082], [7.737, 3.891, 6.535], [1.944, 3.964, 7.948], [1.945, 5.827, 9.482], [7.75, 5.841, 10.934], [3.858, 7.771, 0.732], [5.788, 7.766, 2.139], [5.816, 1.937, 3.618], [3.88, 1.924, 5.105], [3.919, 7.746, 6.558], [5.819, 0.005, 8.037], [5.813, 1.92, 9.497], [3.98, 1.894, 11.054], [3.945, 3.869, 0.627], [5.812, 3.873, 2.147], [5.81, 5.822, 3.581], [3.931, 5.832, 5.098], [3.902, 3.89, 6.538], [5.815, 3.873, 8.042], [5.814, 5.837, 9.481], [3.889, 5.865, 10.958], [7.745, 7.742, 12.46], [1.97, 0.02, 13.885], [1.944, 1.832, 15.41], [0.016, 1.902, 16.798], [7.662, 3.905, 12.376], [1.936, 3.855, 13.917], [1.94, 5.917, 15.421], [7.753, 5.848, 16.851], [3.898, 7.739, 12.46], [5.793, 7.728, 13.9], [5.815, 1.932, 15.337], [3.863, 1.913, 16.803], [3.972, 3.903, 12.38], [5.819, 3.907, 13.916], [5.818, 5.824, 15.387], [3.884, 5.839, 16.843], [-0.015, 0.011, 18.263], [1.95, 7.757, 19.581], [1.968, 1.938, 20.92], [0.002, 1.934, 22.283], [0.002, 7.739, 23.729], [1.943, 0.024, 25.103], [1.943, 1.944, 26.45], [0.012, 1.945, 27.813], [0.038, 3.863, 18.179], [1.941, 3.876, 19.57], [1.944, 5.817, 20.937], [0.032, 5.823, 22.311], [0.026, 3.897, 23.703], [1.967, 3.855, 25.079], [1.946, 5.815, 26.456], [7.744, 5.816, 27.839], [3.892, 0.004, 18.242], [5.807, 0.023, 19.596], [5.787, 1.929, 20.948], [3.873, 1.96, 22.309], [3.876, 0.005, 23.707], [5.814, 7.755, 25.123], [5.815, 1.922, 26.481], [3.866, 1.938, 27.817], [3.841, 3.87, 18.181], [5.816, 3.848, 19.531], [5.814, 5.825, 20.968], [3.845, 5.796, 22.332], [3.853, 3.872, 23.683], [5.788, 3.883, 25.099], [5.812, 5.838, 26.488], [3.893, 5.823, 27.843], [0.013, 0.009, 29.17], [1.941, 7.756, 30.542], [1.968, 1.934, 31.886], [-0.005, 1.912, 33.241], [0.022, 3.874, 29.181], [1.949, 3.885, 30.551], [1.944, 5.828, 31.916], [0.021, 5.848, 33.278], [3.865, 0.004, 29.173], [5.816, 0.026, 30.484], [5.788, 1.883, 31.892], [3.882, 1.888, 33.265], [3.856, 3.878, 29.166], [5.809, 3.858, 30.547], [5.815, 5.884, 31.919], [3.858, 5.871, 33.3]]}, "run_times": ["r²SCAN+rVV10 relaxation of a strained layer in VASP, 2 runs (32 atoms): 1,095 to 1,943 s each on 16 vCPUs (Intel Xeon).", "r²SCAN and HSE06 levels of a strained layer in VASP, 2 runs (32 atoms): 1,542 to 3,996 s each on 16 vCPUs (AMD EPYC).", "r²SCAN levels of a strained layer, without and with spin–orbit coupling, in VASP, 2 runs (32 atoms): 342 to 1,150 s each on 16 vCPUs (AMD EPYC, Intel Xeon).", "r²SCAN relaxation of the superlattice in VASP (96 atoms): 5,184 s on 60 vCPUs (AMD EPYC)."]}